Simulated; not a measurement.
{"formula": "AgInTiTe3", "space_group": "P2_1/m", "property": "band gap", "method": {"name": "HSE06, without phonons or spin–orbit coupling, but for the values that name the coupling", "program": "dft", "known_error": "In our tests on nine compounds of Cu with an early transition metal, HSE06 was usually too wide, by 0.3 eV on average, and in two such oxides of Ag it was within 0.25."}, "notes": ["HSE06's band edges were sought on its k-mesh, at points where the ground state's bands lie at or near their edges, and where its own levels pointed to a narrower gap. So a place that symmetry doesn't fix is usually taken from those bands, and is only rough.", "The change that spin–orbit coupling makes to the gap is from HSE06 made self-consistent with it.", "Coordinates of k are in the reciprocal axes of the conventional cell.", "The remaining notes are on the crystal's structure and ground state.", "r²SCAN+rVV10 puts Cu's and Ag's filled d levels too high, so such a compound's gap is typically 0.6 to 1.1 eV too narrow, and can close."], "caution": "Some of these results are doubtful; see the notes after them.", "structure": {"cell": {"a": 8.389, "b": 4.023, "c": 10.199, "beta": 108.9}, "sites": [["Ag", "2e", 0.0719, 0.25, 0.1007], ["In", "2e", 0.2557, 0.25, 0.776], ["Ti", "2e", 0.7022, 0.25, 0.6718], ["Te", "2e", 0.0851, 0.25, 0.3705], ["Te", "2e", 0.55, 0.25, 0.3764], ["Te", "2e", 0.7138, 0.25, 0.9428]], "relaxed_in": "r²SCAN+rVV10", "starting_structure": "a calculated one from the Alexandria database"}, "values": {"band_gap_eV": 0.18, "gap_type": "indirect", "valence_top_at": "near k = (0.42, 0.04, −0.5)", "conduction_bottom_at": "near k = (0.42, 0, 0.1)", "least_direct_gap_eV": 0.26, "least_direct_gap_at": "near k = (0.43, 0, −0.43)", "band_gap_with_spin_orbit_eV": 0.19, "least_direct_gap_with_spin_orbit_eV": 0.3}, "ground_state": {"method": "r²SCAN+rVV10", "program": "dft", "energy_above_hull_meV_per_atom": 88, "band_gap_eV": 0.0, "band_gap_with_spin_orbit_eV": 0.0, "magnetic_order": "none"}, "notes_on_the_results": {"notes": ["At their nearest, the two edges' k-points lie 0.27 Å⁻¹ apart.", "In so narrow a gap the coupling may have inverted the bands, which this calculation doesn't check."]}, "run_times": {"this_property": ["HSE06 single point with band energies, 12 runs (12 atoms): from 32 s (12 k-points, bands at 11 k-points) to 85 s (48 k-points, bands at 5 k-points) on 16 vCPUs (Intel Xeon), summing to 11 min.", "HSE06 single point, 3 runs (12 atoms): from 18 s (12 k-points) to 52 s (30 k-points) on 16 vCPUs (Intel Xeon), summing to 1.9 min.", "HSE06+SOC single point with band energies, 4 runs (12 atoms, 30 k-points): from 6.7 min to 10 min (both of those: bands at 14 k-points) on 16 vCPUs (Intel Xeon), summing to 36 min.", "Together these used 13 vCPU-hours."]}}